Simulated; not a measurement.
{"title": "Electromigration barriers: the Si vacancy on Mo3Si(100)", "crystal": {"formula": "Mo3Si", "structure": "A15", "space group": "Pm-3n (223)", "r²SCAN conventional cell's edges in Å, and its angles": [4.884, 4.884, 4.884, 90.0, 90.0, 90.0]}, "face": "An ideal cut, bare and relaxed, with no search for a reconstruction or segregation. It has Mo and Si outermost. Of this plane's 2 ideal cuts it's the lowest in r²SCAN, at the exact composition. Of the 5 densest lattice planes that were compared, this has the lowest r²SCAN surface energy, as the mean of a cut's two sides. Those cuts are all between whole layers. A face with only part of its top layer wasn't among them, and can be lower.", "method": "Plane-wave PAW DFT, in a periodic slab of 128 atoms, 8.4 Å thick, with its lowest layers held, about 15 Å of vacuum and a dipole correction, at the perfect crystal's lattice at 0 K, with no spin–orbit coupling or zero-point energy. The learned potential PET-MAD proposed the starting structures, and gives none of the values. Structures and vibrations are r²SCAN's, without spin, with 0.25 eV of Gaussian smearing and k-points about 0.23 Å⁻¹ apart. Energies are single points on an interpolated mesh that is twice as fine, extrapolated from 0.15 eV of smearing to none, each with a search for lower electronic and magnetic states at 0.32 Å⁻¹. PBEsol and RPBE take those structures, scaled to their own volumes of the crystal. The smooth cutoff's middle is 450 eV in r²SCAN and 360 eV in the others. The vibrations of form 2 were run separately, in 22 minutes on an H100, and aren't among its listed runs.", "lab_check": "This method missed its lab check. The main method differed from 11 measured barriers of a metal's own adatom, on faces of Al, Cu, Ir, Rh and W, by 22% on average (9 too high), and gave no value for 1 more. Our limit for passing is 20%. Vacancies, formation energies and compounds' faces are unchecked.", "our_tests": "In r²SCAN, on pure metals, larger slabs moved 47 defects' easiest barriers on average by 5% of their mean size (0.29 eV at most, and 8 by over 10%), their formation energies by 10% (0.22 eV, and 22), and 39 activation energies by 4% (0.28 eV, and 7). Denser k-points moved barriers and activation energies by under 1% on average, and δD's prefactor by up to twofold. Compounds' faces weren't tested so. A search can miss a lower form or route. ", "about": "As this defect travels it carries 1 Si atom the other way. A migration barrier is the highest saddle of the lowest route found on which the defect advances without end, over the lowest form that has the same atoms, which needn't lie on that route. How much it carries depends on its number too, so the activation energy adds its formation energy, with atoms taken from or given to the bulk. That is an effective energy at 300 °C, with the chemical potentials that the bulk's single defects set at the exact composition. δD is its number per area in equilibrium, with its vibrations' entropy, times its diffusion coefficient and an atom's volume, on a terrace with no steps or thermal expansion. Neither δD nor the activation energy is given where it forms for under 0.15 eV in this slab, since a face with so cheap a defect wouldn't stay as it was cut. Rates are from classical harmonic transition-state theory, with the forms in equilibrium with each other, and are poor for barriers under about 0.15 eV. All methods use r²SCAN's vibrations of all the free atoms, in which any mode under 0.7 THz counts as that, but for a saddle's unstable one. Diffusion is that of a walk on the listed hops. A hop with no prefactor of its own takes that of r²SCAN's limiting one, and a form with no vibrations of its own takes the entropy of r²SCAN's lowest. The walk's count of parallel paths can be threefold off. The temperatures stand for a working chip, an accelerated test and the hottest step in making its wiring, at zero pressure. The current's force isn't calculated here. Lengths are in Å, volumes in Å³, charges in e and moments in μB. Bader charges are rough, and are left out where the program found their basins unstable.", "search": {"about": "The potential tried hops of near atoms of either element into an empty site, and of two in a chain where one alone fell back. The defect had to stay within about 5 Å across, with at most three further misplaced atoms or empty sites, and no deeper than 1.6 Å. It sought no saddle over 7 eV. r²SCAN screened the likely hops by single points, and refined the lowest routes by climbing-image elastic bands.", "on the potential": {"forms": 10, "elastic bands": 65}, "in r²SCAN": {"single points": 5, "relaxations": 3, "elastic bands": 3}}, "supercell": [[9.7678, -9.7678, 0.0], [9.7678, 9.7678, 0.0], [0.0, 0.0, 24.0]], "top layers of the clean face, in r²SCAN": {"Si": {"mean Bader charge": -0.59}, "Mo": {"mean Bader charge": 0.18}}, "forms, with energies over each method's lowest": [{"form": 1, "energy, eV": {"r²SCAN": 0.0, "PBEsol": 0.0, "RPBE": 0.0}, "in r²SCAN": {"parts": [{"part": "Si vacancy", "site's depth under the top": 0.0, "neighbours": {"Mo": "2 at 2.61, 2 at 2.64, 4 at 2.80"}, "neighbours in the perfect cell": {"Mo": "2 at 2.63, 2 at 2.71, 4 at 2.73"}, "neighbours' mean Bader charges": {"Mo": 0.1}}], "structure": {"elements, in order": "Si8Mo32Si23Mo64", "positions": [[2.442, 2.442, 7.721], [7.3259, -2.442, 7.721], [7.3259, 2.442, 7.721], [7.3259, 7.3259, 7.721], [12.2098, -2.442, 7.721], [12.2098, 2.442, 7.721], [2.442, -2.442, 7.721], [7.3259, -7.3259, 7.721], [9.7678, -7.3259, 6.5], [3.6629, 0.0, 7.721], [1.221, 0.0, 7.721], [9.7678, -7.3259, 8.942], [4.8839, -2.442, 6.5], [8.5468, -4.8839, 7.721], [6.1049, -4.8839, 7.721], [4.8839, -2.442, 8.942], [4.8839, 2.442, 6.5], [8.5468, 0.0, 7.721], [6.1049, 0.0, 7.721], [4.8839, 2.442, 8.942], [14.6518, -2.442, 6.5], [8.5468, 4.8839, 7.721], [6.1049, 4.8839, 7.721], [14.6518, -2.442, 8.942], [9.7678, -2.442, 6.5], [13.4308, -4.8839, 7.721], [10.9889, -4.8839, 7.721], [9.7678, -2.442, 8.942], [9.7678, 2.442, 6.5], [13.4308, 0.0, 7.721], [10.9889, 0.0, 7.721], [9.7678, 2.442, 8.942], [9.7678, 7.3259, 6.5], [13.4308, 4.8839, 7.721], [10.9889, 4.8839, 7.721], [9.7678, 7.3259, 8.942], [14.6518, 2.442, 6.5], [18.3147, 0.0, 7.721], [15.8728, 0.0, 7.721], [14.6518, 2.442, 8.942], [0.0, 0.0, 10.1731], [2.4527, 2.4369, 12.5308], [4.8839, -4.8839, 10.1128], [7.3299, -2.4457, 12.5232], [4.8839, -4.8838, 14.9468], [4.8836, 0.0, 10.1083], [7.33, 2.4455, 12.5233], [4.8938, 0.0, 14.9457], [4.8839, 4.8839, 10.1128], [7.3151, 7.3307, 12.5308], [4.8837, 4.8839, 14.9468], [9.7678, -4.8811, 10.1111], [12.2057, -2.4457, 12.5233], [9.7678, -4.9066, 14.9342], [9.7678, 0.0, 10.1112], [12.2057, 2.4455, 12.5233], [9.7678, 0.0002, 14.9442], [9.7678, 4.8811, 10.111], [2.4527, -2.4371, 12.5309], [9.7678, 4.9068, 14.9341], [14.6521, 0.0, 10.1083], [7.3151, -7.3309, 12.5308], [14.6417, 0.0, 14.9458], [2.4326, 1.2233, 10.1146], [12.2067, -6.1096, 10.1056], [9.7678, -7.3268, 11.4509], [3.6769, -0.0001, 12.5124], [1.2043, 0.0, 12.623], [9.7678, -7.3374, 13.9152], [2.5198, 1.2094, 14.8077], [12.2077, -6.0965, 14.8043], [7.3247, -3.6605, 10.106], [7.3261, -1.2253, 10.1057], [4.8866, -2.4432, 11.4504], [8.5543, -4.8931, 12.5187], [6.0972, -4.8883, 12.5215], [4.8945, -2.4408, 13.9695], [7.3332, -3.6843, 14.8023], [7.3284, -1.2052, 14.796], [7.3262, 1.2253, 10.1057], [7.3247, 3.6605, 10.106], [4.8867, 2.4432, 11.4504], [8.5558, -0.0001, 12.5185], [6.0992, -0.0001, 12.5158], [4.8946, 2.4408, 13.9695], [7.3283, 1.2051, 14.7961], [7.3332, 3.6842, 14.8023], [7.3289, 6.1095, 10.1055], [17.103, -1.2234, 10.1147], [14.649, -2.4432, 11.4504], [8.5543, 4.8929, 12.5187], [6.0972, 4.8881, 12.5215], [14.6411, -2.4409, 13.9696], [7.3278, 6.0964, 14.8044], [17.016, -1.2094, 14.8077], [12.2109, -3.6605, 10.106], [12.2095, -1.2253, 10.1057], [9.7678, -2.4464, 11.4542], [13.4384, -4.8884, 12.5215], [10.9813, -4.8931, 12.5187], [9.7678, -2.4511, 13.9822], [12.2024, -3.6843, 14.8023], [12.2071, -1.2052, 14.7961], [12.2095, 1.2253, 10.1057], [12.211, 3.6605, 10.1061], [9.7678, 2.4463, 11.4542], [13.4364, -0.0001, 12.5159], [10.9798, -0.0001, 12.5186], [9.7678, 2.4512, 13.9822], [12.2072, 1.2051, 14.7962], [12.2025, 3.6843, 14.8022], [12.2067, 6.1095, 10.1055], [2.4326, -1.2234, 10.1147], [9.7678, 7.3268, 11.4509], [13.4384, 4.8881, 12.5215], [10.9813, 4.8929, 12.5187], [9.7678, 7.3375, 13.915], [12.2078, 6.0964, 14.8043], [2.5196, -1.2093, 14.8077], [17.1031, 1.2233, 10.1146], [7.3289, -6.1096, 10.1056], [14.649, 2.4432, 11.4504], [18.3314, 0.0, 12.623], [15.8587, -0.0001, 12.5125], [14.6411, 2.4408, 13.9696], [17.0157, 1.2093, 14.8078], [7.3279, -6.0964, 14.8043]]}}}, {"form": 2, "energy, eV": {"r²SCAN": 0.24, "PBEsol": 0.28, "RPBE": 0.16}, "in r²SCAN": {"parts": [{"part": "Mo vacancy", "site's depth under the top": 0.1}, {"part": "Mo on Si's site", "site's depth under the top": 0.0}], "the parts' distances from each other, from an antisite's lattice site": [4.42], "its vibrations' entropy over form 1's, in k": 3.0, "its share of these defects at 300 °C": 0.4}}, {"form": 3, "energy, eV": {"r²SCAN": 2.61, "PBEsol": 2.69, "RPBE": 2.44}, "in r²SCAN": {"parts": [{"part": "Si vacancy", "site's depth under the top": 0.0}, {"part": "Si vacancy", "site's depth under the top": 0.0}, {"part": "Si adatom", "height over the top": 1.17, "straight beneath": "no atom", "neighbours": {"Mo": "1 at 2.38, 2 at 2.61"}}], "the parts' distances from each other": [4.88, 2.76, 2.76]}}], "hops, with energies likewise": [{"hop": 1, "from form": 1, "to form": 3, "moves": ["Si goes 2.75 Å, from Si's site to off the sites"], "saddle, eV": {"r²SCAN": 2.65, "PBEsol": 2.7, "RPBE": 2.49}, "r²SCAN Vineyard prefactor from form 1, THz": 380.0}, {"hop": 2, "from form": 1, "to form": 1, "moves": ["Si goes 4.9 Å, from Si's site to Si's site"], "saddle, eV": {"r²SCAN": 4.04, "PBEsol": 4.18, "RPBE": 3.72}, "r²SCAN Vineyard prefactor from form 1, THz": 580.0}], "directions": {"along [001]": {"the hops in one period of r²SCAN's route, each in some orientation and sense": [1, 1], "limiting hop": {"r²SCAN": 1, "PBEsol": 1, "RPBE": 1}, "migration barrier, eV": {"r²SCAN": 2.65, "PBEsol": 2.7, "RPBE": 2.49, "spread": "0.21 eV, or 8% of their mean size"}, "activation energy, with its formation, eV": {"r²SCAN": 5.62, "PBEsol": 5.63, "RPBE": 5.23, "spread": "0.40 eV, or 7% of their mean size"}, "rates": {"r²SCAN unstable mode, i THz": 2.3, "r²SCAN Vineyard prefactor from form 1, in the fixed cell, THz": 380.0, "log10 of the passages over one such saddle each way, per second, over the number of defects in the lowest form": {"100 °C": {"r²SCAN": -21.3, "PBEsol": -21.8, "RPBE": -19.0, "spread": 2.8}, "300 °C": {"r²SCAN": -8.8, "PBEsol": -9.1, "RPBE": -7.3, "spread": 1.8}, "400 °C": {"r²SCAN": -5.3, "PBEsol": -5.6, "RPBE": -4.1, "spread": 1.5}}}, "log10 of the defect's own diffusion coefficient at 300 °C, in cm²/s": {"r²SCAN": -23.6, "PBEsol": -23.9, "RPBE": -22.6}, "log10 of δD, in cm³/s": {"100 °C": {"r²SCAN": -82.8, "PBEsol": -82.9, "RPBE": -77.5, "spread": 5.4}, "300 °C": {"r²SCAN": -56.3, "PBEsol": -56.4, "RPBE": -52.9, "spread": 3.5}, "400 °C": {"r²SCAN": -48.9, "PBEsol": -49.0, "RPBE": -46.0, "spread": 3.0}}, "limiting saddle, in r²SCAN": {"moving atoms": [{"element": "Si", "off the straight line": 0.31, "neighbours": {"Mo": "1 at 2.37, 1 at 2.67, 1 at 2.96, 1 at 2.99, 1 at 3.30"}, "Bader charge": -0.43}], "structure": {"elements, in order": "Si8Mo32Si23Mo64", "positions": [[2.442, 2.442, 7.721], [7.3259, -2.442, 7.721], [7.3259, 2.442, 7.721], [7.3259, 7.3259, 7.721], [12.2098, -2.442, 7.721], [12.2098, 2.442, 7.721], [2.442, -2.442, 7.721], [7.3259, -7.3259, 7.721], [9.7678, -7.3259, 6.5], [3.6629, 0.0, 7.721], [1.221, 0.0, 7.721], [9.7678, -7.3259, 8.942], [4.8839, -2.442, 6.5], [8.5468, -4.8839, 7.721], [6.1049, -4.8839, 7.721], [4.8839, -2.442, 8.942], [4.8839, 2.442, 6.5], [8.5468, 0.0, 7.721], [6.1049, 0.0, 7.721], [4.8839, 2.442, 8.942], [14.6518, -2.442, 6.5], [8.5468, 4.8839, 7.721], [6.1049, 4.8839, 7.721], [14.6518, -2.442, 8.942], [9.7678, -2.442, 6.5], [13.4308, -4.8839, 7.721], [10.9889, -4.8839, 7.721], [9.7678, -2.442, 8.942], [9.7678, 2.442, 6.5], [13.4308, 0.0, 7.721], [10.9889, 0.0, 7.721], [9.7678, 2.442, 8.942], [9.7678, 7.3259, 6.5], [13.4308, 4.8839, 7.721], [10.9889, 4.8839, 7.721], [9.7678, 7.3259, 8.942], [14.6518, 2.442, 6.5], [18.3147, 0.0, 7.721], [15.8728, 0.0, 7.721], [14.6518, 2.442, 8.942], [-0.0006, -0.0153, 10.1503], [2.4656, 2.4417, 12.5635], [4.8877, -4.8836, 10.1166], [7.3223, -2.4375, 12.5294], [4.9229, -4.9039, 14.9539], [4.8814, 0.0008, 10.1149], [7.3207, 2.4441, 12.5252], [4.8533, 0.0227, 14.9484], [4.8807, 4.8836, 10.1158], [7.3206, 7.3256, 12.5288], [4.8547, 4.8695, 14.9531], [9.7675, -4.8687, 10.1483], [12.2161, -2.4386, 12.5286], [9.9527, -6.9758, 16.0738], [9.7682, 0.0052, 10.1142], [12.2163, 2.4447, 12.5262], [9.7694, -0.0041, 14.9381], [9.7688, 4.8784, 10.1128], [2.4492, -2.4409, 12.5306], [9.7692, 4.8986, 14.9341], [14.6538, 0.0011, 10.1131], [7.2992, -7.324, 12.5586], [14.6804, 0.0184, 14.949], [2.4326, 1.2243, 10.1179], [12.2002, -6.1092, 10.1184], [9.7709, -7.3269, 11.3801], [3.6631, 0.0052, 12.5256], [1.1987, -0.0005, 12.5875], [9.7558, -7.3452, 13.7456], [2.394, 1.1828, 14.8544], [12.1379, -6.0452, 14.863], [7.3313, -3.6602, 10.1137], [7.3287, -1.2244, 10.1067], [4.8837, -2.4401, 11.4561], [8.5682, -4.8859, 12.5836], [6.1058, -4.8804, 12.527], [4.8856, -2.4391, 13.9822], [7.271, -3.6702, 14.8112], [7.3325, -1.1988, 14.8029], [7.3221, 1.2255, 10.109], [7.3222, 3.6601, 10.1088], [4.8796, 2.4435, 11.4583], [8.5517, 0.0054, 12.5194], [6.0935, 0.0017, 12.5241], [4.8594, 2.4465, 13.9884], [7.3163, 1.2121, 14.7989], [7.3166, 3.6783, 14.8008], [7.3289, 6.1087, 10.1069], [17.0982, -1.2242, 10.111], [14.6529, -2.44, 11.4539], [8.5514, 4.8815, 12.5189], [6.0929, 4.886, 12.5237], [14.6515, -2.4379, 13.9778], [7.3257, 6.0917, 14.7993], [17.0365, -1.2019, 14.8099], [12.2032, -3.6611, 10.1143], [12.2071, -1.2244, 10.106], [9.7689, -2.4354, 11.4491], [13.4316, -4.881, 12.5264], [10.9681, -4.8903, 12.5871], [9.7685, -2.4343, 13.9146], [12.2692, -3.6584, 14.8168], [12.2029, -1.1988, 14.7994], [12.2138, 1.2261, 10.1092], [12.2146, 3.6601, 10.1093], [9.7686, 2.4441, 11.4557], [13.4413, 0.0042, 12.522], [10.984, 0.0062, 12.5188], [9.7684, 2.4468, 13.9797], [12.2252, 1.2131, 14.7979], [12.2243, 3.6826, 14.799], [12.2079, 6.1092, 10.107], [2.4366, -1.2229, 10.1126], [9.7685, 7.3169, 11.447], [13.4443, 4.8842, 12.5249], [10.9855, 4.8819, 12.5192], [9.7684, 7.3252, 13.9135], [12.2101, 6.0929, 14.8007], [2.501, -1.2026, 14.8133], [17.1034, 1.2242, 10.116], [7.336, -6.1091, 10.1166], [14.656, 2.4439, 11.4586], [18.3331, -0.004, 12.5844], [15.8694, 0.0008, 12.5198], [14.6941, 2.4445, 13.9902], [17.1186, 1.1815, 14.8443], [7.4177, -6.0528, 14.8658]]}}}, "across [001]": {"the hops in one period of r²SCAN's route, each in some orientation and sense": [2], "limiting hop": {"r²SCAN": 2, "PBEsol": 2, "RPBE": 2}, "migration barrier, eV": {"r²SCAN": 4.04, "PBEsol": 4.18, "RPBE": 3.72, "spread": "0.46 eV, or 12% of their mean size"}, "activation energy, with its formation, eV": {"r²SCAN": 7.0, "PBEsol": 7.12, "RPBE": 6.46, "spread": "0.66 eV, or 10% of their mean size"}, "rates": {"r²SCAN unstable mode, i THz": 1.0, "r²SCAN Vineyard prefactor from form 1, in the fixed cell, THz": 580.0, "modes too soft to be harmonic, which count as 0.7 THz, with a slightly unstable one negative": [0.5], "log10 of the passages over one such saddle each way, per second, over the number of defects in the lowest form": {"100 °C": {"r²SCAN": -39.8, "PBEsol": -41.7, "RPBE": -35.5, "spread": 6.2}, "300 °C": {"r²SCAN": -20.7, "PBEsol": -22.0, "RPBE": -17.9, "spread": 4.1}, "400 °C": {"r²SCAN": -15.5, "PBEsol": -16.6, "RPBE": -13.1, "spread": 3.5}}}, "log10 of the defect's own diffusion coefficient at 300 °C, in cm²/s": {"r²SCAN": -35.6, "PBEsol": -36.8, "RPBE": -33.2}, "log10 of δD, in cm³/s": {"100 °C": {"r²SCAN": -101.3, "PBEsol": -102.8, "RPBE": -94.0, "spread": 8.8}, "300 °C": {"r²SCAN": -68.2, "PBEsol": -69.3, "RPBE": -63.5, "spread": 5.8}, "400 °C": {"r²SCAN": -59.1, "PBEsol": -60.0, "RPBE": -55.0, "spread": 5.0}}, "limiting saddle, in r²SCAN": {"moving atoms": [{"element": "Si", "off the straight line": 1.87, "neighbours": {"Mo": "2 at 2.43"}, "Bader charge": -0.23}], "structure": {"elements, in order": "Si8Mo32Si23Mo64", "positions": [[2.442, 2.442, 7.721], [7.3259, -2.442, 7.721], [7.3259, 2.442, 7.721], [7.3259, 7.3259, 7.721], [12.2098, -2.442, 7.721], [12.2098, 2.442, 7.721], [2.442, -2.442, 7.721], [7.3259, -7.3259, 7.721], [9.7678, -7.3259, 6.5], [3.6629, 0.0, 7.721], [1.221, 0.0, 7.721], [9.7678, -7.3259, 8.942], [4.8839, -2.442, 6.5], [8.5468, -4.8839, 7.721], [6.1049, -4.8839, 7.721], [4.8839, -2.442, 8.942], [4.8839, 2.442, 6.5], [8.5468, 0.0, 7.721], [6.1049, 0.0, 7.721], [4.8839, 2.442, 8.942], [14.6518, -2.442, 6.5], [8.5468, 4.8839, 7.721], [6.1049, 4.8839, 7.721], [14.6518, -2.442, 8.942], [9.7678, -2.442, 6.5], [13.4308, -4.8839, 7.721], [10.9889, -4.8839, 7.721], [9.7678, -2.442, 8.942], [9.7678, 2.442, 6.5], [13.4308, 0.0, 7.721], [10.9889, 0.0, 7.721], [9.7678, 2.442, 8.942], [9.7678, 7.3259, 6.5], [13.4308, 4.8839, 7.721], [10.9889, 4.8839, 7.721], [9.7678, 7.3259, 8.942], [14.6518, 2.442, 6.5], [18.3147, 0.0, 7.721], [15.8728, 0.0, 7.721], [14.6518, 2.442, 8.942], [-0.0038, 0.0, 10.1571], [2.4436, 2.4372, 12.5127], [4.8839, -4.8859, 10.1127], [7.3367, -2.4417, 12.5289], [4.8961, -4.866, 14.9301], [4.885, 0.0, 10.1572], [7.3367, 2.4417, 12.5289], [3.0194, -0.0005, 16.8125], [4.8839, 4.8859, 10.1127], [7.3163, 7.3266, 12.5299], [4.8961, 4.8661, 14.9301], [9.7669, -4.8817, 10.1117], [12.2107, -2.4549, 12.5203], [9.761, -4.8987, 14.9337], [9.769, 0.0, 10.1084], [12.2108, 2.4549, 12.5203], [9.7828, 0.0, 14.9457], [9.7669, 4.8816, 10.1117], [2.4436, -2.4372, 12.5126], [9.7609, 4.8985, 14.9337], [14.6507, 0.0, 10.1075], [7.3163, -7.3266, 12.5299], [14.6383, 0.0, 14.9451], [2.4405, 1.2219, 10.1133], [12.2094, -6.1079, 10.0992], [9.7629, -7.3248, 11.4519], [3.6814, 0.0, 12.5736], [1.1864, 0.0, 12.5703], [9.7807, -7.3593, 13.9221], [2.4965, 1.2794, 14.8191], [12.2022, -6.0791, 14.8213], [7.3228, -3.6595, 10.1063], [7.3196, -1.2236, 10.1144], [4.8891, -2.4408, 11.4518], [8.5526, -4.8857, 12.5235], [6.1012, -4.8823, 12.52], [4.877, -2.4067, 13.9251], [7.3327, -3.6695, 14.8057], [7.4121, -1.2177, 14.8045], [7.3196, 1.2236, 10.1144], [7.3228, 3.6595, 10.1063], [4.8892, 2.4408, 11.4517], [8.5629, 0.0, 12.5094], [6.0942, 0.0, 12.6134], [4.8773, 2.407, 13.925], [7.4123, 1.2178, 14.8045], [7.3327, 3.6695, 14.8057], [7.3295, 6.1085, 10.1061], [17.1003, -1.2237, 10.1151], [14.6503, -2.4477, 11.4491], [8.5526, 4.8857, 12.5235], [6.1013, 4.8823, 12.5199], [14.6443, -2.4468, 13.9693], [7.3264, 6.1004, 14.8044], [17.0113, -1.2156, 14.8041], [12.2094, -3.6618, 10.1064], [12.2099, -1.2259, 10.1055], [9.7705, -2.4496, 11.4496], [13.441, -4.902, 12.5231], [10.9817, -4.9042, 12.523], [9.7758, -2.447, 13.9707], [12.2145, -3.682, 14.8058], [12.2088, -1.2054, 14.7867], [12.2099, 1.2259, 10.1055], [12.2094, 3.6618, 10.1064], [9.7705, 2.4496, 11.4496], [13.4355, 0.0, 12.5131], [10.9828, 0.0, 12.5131], [9.7758, 2.4469, 13.9706], [12.2089, 1.2055, 14.7868], [12.2145, 3.6819, 14.8058], [12.2095, 6.1079, 10.0992], [2.4405, -1.222, 10.1132], [9.7629, 7.3248, 11.4518], [13.441, 4.902, 12.5231], [10.9817, 4.9042, 12.523], [9.7805, 7.3589, 13.922], [12.2021, 6.0792, 14.8214], [2.4951, -1.2797, 14.819], [17.1004, 1.2237, 10.1151], [7.3295, -6.1085, 10.1061], [14.6503, 2.4477, 11.4491], [18.3217, 0.0, 12.6187], [15.8547, 0.0, 12.5092], [14.6443, 2.4468, 13.9694], [17.0113, 1.2156, 14.8041], [7.3265, -6.1004, 14.8044]]}}}}, "for reference, copper's vacancy on (111), calculated alike": {"migration barrier, eV": {"r²SCAN": 0.74, "PBEsol": 0.75, "RPBE": 0.63}, "activation energy, with its formation, eV": {"r²SCAN": 1.61, "PBEsol": 1.68, "RPBE": 1.35}}, "run_times": ["r²SCAN relaxation of the crystal, and its stresses in each functional, in the DFT code (8 atoms): 29 s on 16 vCPUs (AMD EPYC).", "r²SCAN relaxation of the clean face in the DFT code (16 atoms): 18 s on 16 vCPUs (AMD EPYC).", "r²SCAN relaxation (128 atoms): 112 s on 16 vCPUs (Intel Xeon).", "r²SCAN single point, with a search for lower electronic states, in the DFT code (128 atoms): 869 s on 16 vCPUs (AMD EPYC).", "PBEsol single point, with a search for lower electronic states, in the DFT code (128 atoms): 265 s on 16 vCPUs (AMD EPYC).", "RPBE single point, with a search for lower electronic states, in the DFT code (128 atoms): 346 s on 16 vCPUs (AMD EPYC).", "r²SCAN vibrations in the DFT code, 4 runs (127 to 128 atoms): 60 to 1,107 s each on one H200.", "search for forms and paths on a learned potential (127 atoms): 2,871 s on 16 vCPUs (AMD EPYC).", "r²SCAN single points on proposed structures in the DFT code (127 atoms): 379 s on 16 vCPUs (AMD EPYC).", "r²SCAN relaxation, 3 runs (127 atoms): 12 to 17 s each on one H200.", "r²SCAN climbing-image elastic band in the DFT code, 3 runs (127 atoms): 52 to 74 s each on one H200.", "r²SCAN single point, with a search for lower electronic states, in the DFT code, 5 runs (127 atoms): 31 to 58 s each on one H200.", "PBEsol single point, with a search for lower electronic states, in the DFT code, 5 runs (127 atoms): 15 to 25 s each on one H200.", "RPBE single point, with a search for lower electronic states, in the DFT code, 5 runs (127 atoms): 17 to 26 s each on one H200."]}